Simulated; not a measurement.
{"formula": "Sr2InO3F", "space_group": "P4/nmm", "property": "electric field gradients and quadrupole couplings", "method": {"name": "r²SCAN", "program": "dft", "known_error": "In our tests on 74 crystals, 83 quadrupole couplings of various elements lay typically 10% from the measured ones, and within 25% four times in five, though small ones can be far off."}, "notes": ["The gradients are for atoms at rest. Vzz is the tensor's principal value of largest size. A coupling is the size of eQVzz/h, for the isotope's tabulated quadrupole moment Q (Stone, IAEA, INDC(NDS)-0833, 2021). A site's number counts its element's sites in the structure's order.", "Spin–orbit coupling is left out, which can move the gradients at and beside In. In our tests it moved some heavy elements' by next to nothing, and Bi's in Bi₂Se₃ by over half.", "The remaining notes are on the crystal's structure and ground state.", "The gap in r²SCAN is typically 20 to 30% too narrow, by our tests."], "structure": {"origin_choice": 2, "cell": {"a": 4.101, "c": 13.103}, "sites": [["Sr", "2c", 0.25, 0.25, 0.1023], ["Sr", "2c", 0.25, 0.25, 0.3793], ["In", "2c", 0.25, 0.25, 0.7628], ["O", "2c", 0.25, 0.25, 0.9227], ["O", "4f", 0.75, 0.25, 0.2647], ["F", "2c", 0.25, 0.25, 0.5653]], "relaxed_in": "r²SCAN", "starting_structure": "a calculated one from the Open Quantum Materials Database"}, "values": {"sites": {"Sr1": {"Vzz_1e21_V_per_m2": -7.5, "asymmetry": 0.0, "isotope": "87Sr", "quadrupole_coupling_size_MHz": 55.3, "highest_NQR_line_MHz": 9.21}, "Sr2": {"Vzz_1e21_V_per_m2": -6.04, "asymmetry": 0.0, "isotope": "87Sr", "quadrupole_coupling_size_MHz": 44.5, "highest_NQR_line_MHz": 7.42}, "In": {"Vzz_1e21_V_per_m2": 9.33, "asymmetry": 0.0, "Vzz_axis": "along c (towards a neighbouring O)", "isotope": "115In", "quadrupole_coupling_size_MHz": 174, "highest_NQR_line_MHz": 29.0}, "O1": {"Vzz_1e21_V_per_m2": 1.79, "asymmetry": 0.0, "isotope": "17O", "quadrupole_coupling_size_MHz": 1.11, "highest_NQR_line_MHz": 0.333}, "O2": {"Vzz_1e21_V_per_m2": 6.08, "asymmetry": 0.38, "isotope": "17O", "quadrupole_coupling_size_MHz": 3.76, "highest_NQR_line_MHz": 1.1}, "F": {"Vzz_1e21_V_per_m2": -0.134, "asymmetry": 0.0}}}, "ground_state": {"method": "r²SCAN", "program": "dft", "energy_above_hull_meV_per_atom": 76, "magnetic_order": "none"}, "notes_on_the_results": {"notes": ["By Löwdin's projections, In's p orbital along the axis of Vzz holds 0.41 electrons, and the two across it 0.43 each on average. These counts move charge from anions to cations, so they compare only between sites with like neighbours, and to about 0.03 electron. In our tests an imbalance of under 0.2 electron followed the gradient poorly."]}, "run_times": {"this_property": ["r²SCAN single point with electric field gradients (14 atoms, 243 k-points): 14 s on 4 vCPUs (AMD EPYC).", "r²SCAN single point (14 atoms, 243 k-points): 15 s on 4 vCPUs (AMD EPYC).", "Together these used 1.9 vCPU-minutes."]}}